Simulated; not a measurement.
{"series": "Exchange of NMe2 in M(NMe2)3 with H2O, in the gas", "what_changes": "the central atom, M", "about": "These values are gathered from the members' own records, and the series may have further members that aren't given here. A pair of members is compared in the methods that have both. The methods disagree on it if two put it in opposite orders, each by more than any stated margin, and it's otherwise too close to tell if one is within that margin. Signs are counted likewise. A percentage is null where the mean size is within the margin. Agreement between methods doesn't show that they're right.", "quantities": [{"quantity": "the reaction's enthalpy at 298 K, in kJ/mol", "methods_and_checks": ["Single points, in Gaussian bases, on PBE0-D3(BJ) structures, with shared vibrational and spin–orbit terms. CCSD(T) is in a triple-zeta basis, with MP2's correction to quadruple zeta. A member may never have been made. The check that follows covers only the members that are marked as within it. On 30 measured exchange enthalpies (nearly all the mean, per ligand, of replacing all of a centre's halides, methyls or hydrides with HF or water), ωB97M-V is off by a mean of 5 kJ/mol (11%), and passes the marks that were set beforehand."], "members": [{"member": "Sc(NMe2)3", "note": "In PBE0-D3(BJ), Sc(NMe2)2(OH) keeps 1 stray imaginary mode, of up to 58i cm⁻¹, which pushing the atoms that way didn't remove.", "ωB97M-V": -75.5, "PBE0-D3(BJ)": -68.6, "r²SCAN-D4": -71.7, "ωB97M(2)": -75.0, "CCSD(T)": -70.2}, {"member": "Y(NMe2)3", "ωB97M-V": -80.1, "PBE0-D3(BJ)": -72.0, "r²SCAN-D4": -75.2, "ωB97M(2)": -78.3, "CCSD(T)": -73.2}, {"member": "La(NMe2)3", "ωB97M-V": -75.4, "PBE0-D3(BJ)": -66.1, "r²SCAN-D4": -70.4, "ωB97M(2)": -72.5, "CCSD(T)": -67.0}, {"member": "Al(NMe2)3", "ωB97M-V": -48.1, "PBE0-D3(BJ)": -45.4, "r²SCAN-D4": -49.9, "ωB97M(2)": -48.2, "CCSD(T)": -47.9}, {"member": "Ga(NMe2)3", "ωB97M-V": -22.5, "PBE0-D3(BJ)": -21.6, "r²SCAN-D4": -24.9, "ωB97M(2)": -23.5, "CCSD(T)": -20.3}, {"member": "In(NMe2)3", "ωB97M-V": -27.4, "PBE0-D3(BJ)": -25.6, "r²SCAN-D4": -30.3, "ωB97M(2)": -27.9, "CCSD(T)": -23.6}, {"member": "P(NMe2)3", "ωB97M-V": -18.6, "PBE0-D3(BJ)": -14.5, "r²SCAN-D4": -20.5, "ωB97M(2)": -17.1, "CCSD(T)": -15.2}, {"member": "As(NMe2)3", "ωB97M-V": -18.7, "PBE0-D3(BJ)": -15.2, "r²SCAN-D4": -21.4, "ωB97M(2)": -17.0, "CCSD(T)": -12.7}, {"member": "Sb(NMe2)3", "ωB97M-V": -27.6, "PBE0-D3(BJ)": -24.2, "r²SCAN-D4": -31.1, "ωB97M(2)": -26.2, "CCSD(T)": -21.9}, {"member": "Bi(NMe2)3", "ωB97M-V": -27.9, "PBE0-D3(BJ)": -24.5, "r²SCAN-D4": -30.8, "ωB97M(2)": -26.1, "CCSD(T)": -21.0}], "agreement": {"margin": 4.0, "all methods": {"on_each_member's_sign": {"agree": 10, "disagree": 0}, "on_each_pair's_order": {"agree": 34, "disagree": 0, "too_close_to_tell": 11}}, "PBE0-D3(BJ) against ωB97M-V": {"on_each_member's_sign": {"agree": 10, "disagree": 0}, "on_each_pair's_order": {"agree": 34, "disagree": 0, "too_close_to_tell": 11}, "mean_difference": 4.41, "mean_absolute_difference_as_percent_of_the_mean_size": 10.5, "mean_absolute_difference_in_changes_between_members_as_percent_of_their_mean_size": 11.2}, "r²SCAN-D4 against ωB97M-V": {"on_each_member's_sign": {"agree": 10, "disagree": 0}, "on_each_pair's_order": {"agree": 37, "disagree": 0, "too_close_to_tell": 8}, "mean_difference": -0.44, "mean_absolute_difference_as_percent_of_the_mean_size": 7.5, "mean_absolute_difference_in_changes_between_members_as_percent_of_their_mean_size": 13.1}, "ωB97M(2) against ωB97M-V": {"on_each_member's_sign": {"agree": 10, "disagree": 0}, "on_each_pair's_order": {"agree": 35, "disagree": 0, "too_close_to_tell": 10}, "mean_difference": 1.0, "mean_absolute_difference_as_percent_of_the_mean_size": 3.1, "mean_absolute_difference_in_changes_between_members_as_percent_of_their_mean_size": 5.0}, "CCSD(T) against ωB97M-V": {"on_each_member's_sign": {"agree": 10, "disagree": 0}, "on_each_pair's_order": {"agree": 34, "disagree": 0, "too_close_to_tell": 11}, "mean_difference": 4.88, "mean_absolute_difference_as_percent_of_the_mean_size": 11.6, "mean_absolute_difference_in_changes_between_members_as_percent_of_their_mean_size": 10.3}}}, {"quantity": "the saddle point's enthalpy over the separate reactants at 298 K, in kJ/mol", "methods_and_checks": ["Single points, in Gaussian bases, on PBE0-D3(BJ) structures, with shared vibrational and spin–orbit terms. CCSD(T) is in a triple-zeta basis, with MP2's correction to quadruple zeta. A member may never have been made. The check that follows covers only the members that are marked as within it. A check on 9 measured activation energies (of β-hydride elimination from alkyls of B, Al and Ga, and of the decay of SiH4, Si2H6 and GeH4) missed its marks, as only 5 gave a saddle in PBE0. With ωB97M-V added for such saddles, 9 of the same cases give one, and ωB97M-V is off by a mean of 10 kJ/mol (6.3%), and most on Si2H6, whose saddle lies under its products. Its changes between like molecules are 83% off, and too few are clear for a verdict. Any complex of the two reactants isn't calculated here. Where a Lewis acid meets a base such as NH3 or H2O, the barrier from their complex can be higher by 100 kJ/mol or more."], "members": [{"member": "Sc(NMe2)3", "note": "PBE0-D3(BJ) gave no saddle here that could be followed down to both sides, so for this barrier the structures and vibrations of the saddle and the reactants are ωB97M-V's. The saddle lies below the separate reactants, which first bind to each other. In enthalpy the saddle lies below the separate products, so parting those takes more than this barrier. In PBE0-D3(BJ), Sc(NMe2)2(OH) keeps 1 stray imaginary mode, of up to 58i cm⁻¹, which pushing the atoms that way didn't remove.", "ωB97M-V": -85.9, "PBE0-D3(BJ)": -89.2, "r²SCAN-D4": -92.3, "ωB97M(2)": -87.7, "CCSD(T)": -90.8}, {"member": "Al(NMe2)3", "note": "The saddle lies below the separate reactants, which first bind to each other. In enthalpy the saddle lies below the separate products, so parting those takes more than this barrier.", "ωB97M-V": -48.6, "PBE0-D3(BJ)": -55.5, "r²SCAN-D4": -59.4, "ωB97M(2)": -45.5, "CCSD(T)": -45.9}, {"member": "Ga(NMe2)3", "note": "The saddle lies below the separate reactants, which first bind to each other.", "ωB97M-V": -18.9, "PBE0-D3(BJ)": -24.8, "r²SCAN-D4": -31.0, "ωB97M(2)": -17.1, "CCSD(T)": -16.4}, {"member": "In(NMe2)3", "note": "The saddle lies below the separate reactants, which first bind to each other. In enthalpy the saddle lies below the separate products, so parting those takes more than this barrier.", "ωB97M-V": -45.4, "PBE0-D3(BJ)": -49.7, "r²SCAN-D4": -57.3, "ωB97M(2)": -44.1, "CCSD(T)": -43.2}, {"member": "P(NMe2)3", "ωB97M-V": 121.5, "PBE0-D3(BJ)": 119.4, "r²SCAN-D4": 107.7, "ωB97M(2)": 121.3, "CCSD(T)": 124.1}, {"member": "As(NMe2)3", "ωB97M-V": 72.1, "PBE0-D3(BJ)": 66.5, "r²SCAN-D4": 56.1, "ωB97M(2)": 72.9, "CCSD(T)": 76.0}, {"member": "Sb(NMe2)3", "ωB97M-V": 21.9, "PBE0-D3(BJ)": 13.7, "r²SCAN-D4": 5.4, "ωB97M(2)": 22.8, "CCSD(T)": 23.6}, {"member": "Bi(NMe2)3", "ωB97M-V": 0.8, "PBE0-D3(BJ)": -7.1, "r²SCAN-D4": -14.6, "ωB97M(2)": 2.1, "CCSD(T)": 3.5}], "agreement": {"margin": 4.0, "all methods": {"on_each_member's_sign": {"agree": 7, "disagree": 0, "too_close_to_tell": 1}, "on_each_pair's_order": {"agree": 27, "disagree": 0, "too_close_to_tell": 1}}, "PBE0-D3(BJ) against ωB97M-V": {"on_each_member's_sign": {"agree": 7, "disagree": 0, "too_close_to_tell": 1}, "on_each_pair's_order": {"agree": 27, "disagree": 0, "too_close_to_tell": 1}, "mean_difference": -5.52, "mean_absolute_difference_as_percent_of_the_mean_size": 10.6, "mean_absolute_difference_in_changes_between_members_as_percent_of_their_mean_size": 3.2}, "r²SCAN-D4 against ωB97M-V": {"on_each_member's_sign": {"agree": 7, "disagree": 0, "too_close_to_tell": 1}, "on_each_pair's_order": {"agree": 27, "disagree": 0, "too_close_to_tell": 1}, "mean_difference": -12.9, "mean_absolute_difference_as_percent_of_the_mean_size": 24.8, "mean_absolute_difference_in_changes_between_members_as_percent_of_their_mean_size": 4.8}, "ωB97M(2) against ωB97M-V": {"on_each_member's_sign": {"agree": 7, "disagree": 0, "too_close_to_tell": 1}, "on_each_pair's_order": {"agree": 27, "disagree": 0, "too_close_to_tell": 1}, "mean_difference": 0.9, "mean_absolute_difference_as_percent_of_the_mean_size": 2.7, "mean_absolute_difference_in_changes_between_members_as_percent_of_their_mean_size": 2.0}, "CCSD(T) against ωB97M-V": {"on_each_member's_sign": {"agree": 7, "disagree": 0, "too_close_to_tell": 1}, "on_each_pair's_order": {"agree": 27, "disagree": 0, "too_close_to_tell": 1}, "mean_difference": 1.68, "mean_absolute_difference_as_percent_of_the_mean_size": 5.6, "mean_absolute_difference_in_changes_between_members_as_percent_of_their_mean_size": 3.0}}}]}